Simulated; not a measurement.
{"formula": "ReOF4", "space_group": "C2/c", "property": "electronic permittivity and Born charges", "method": {"name": "HSE06 perturbation theory, with the ions held, on the structure from r²SCAN+rVV10, in its magnetic order", "program": "dft", "known_error": "In our tests of HSE06 on 15 magnetic insulators, beside four in which it gave no value or didn't finish, the electronic permittivity was typically 6% from the measured one, and no crystal's mean error was much over 10%, except in two compounds of Eu, whose values were 20 and 51% too high, but no tested crystal was made of layers or chains or had a moment on a 4d or 5d metal."}, "notes": ["The indices and the reflectance, at normal incidence, hold well below the gap and above the vibrations, and the polarisability is by Clausius and Mossotti's relation. A single permittivity is a mean over directions, and the single index and the reflectance follow from the mean electronic permittivity. The principal indices are listed lowest first, and the birefringence is their spread.", "Tensors have x along a and y in the plane of a and b, and a Born tensor is that of the atom at its site's listed position, with a row for each direction of the field. An element's sites are numbered in the structure's order.", "The structure's stability wasn't tested in HSE06.", "The values leave out spin–orbit coupling.", "The remaining notes are on the crystal's structure and ground state.", "Without a U, the gap in r²SCAN+rVV10 of a compound with moments on an open d shell can be several times too narrow.", "With spin–orbit coupling a gap in r²SCAN+rVV10 is usually too narrow, so it needn't be nearer the real one than the gap without.", "The magnetic orders were compared without spin–orbit coupling, which is strong on Re, and can change which is lowest.", "r²SCAN+rVV10 can choose the wrong magnetic order, or give one to a crystal that really has none."], "caution": "The crystal's structure or ground state is in some doubt; see the notes after the results.", "values": {"electronic_permittivity": 2.4, "refractive_index": 1.55, "principal_refractive_indices": [1.523, 1.552, 1.574], "birefringence": 0.052, "reflectance_below_the_gap": 0.046, "electronic_polarisability_Å3_per_formula_unit": 6.22, "electronic_permittivity_tensor": [[2.32, 0, -0.02], [0, 2.48, 0], [-0.02, 0, 2.4]], "born_charges_e": [{"site": "Re1", "mean": 4.31, "tensor": [[4.1, 0.32, 0.12], [0.14, 4.6, -0.19], [-0.29, -0.05, 4.22]]}, {"site": "Re2", "mean": 4.39, "tensor": [[4.11, -0.21, -0.22], [-0.04, 4.65, -0.33], [0.22, -0.15, 4.41]]}, {"site": "O1", "mean": -0.69, "tensor": [[-0.5, -0.28, 0.23], [-0.36, -0.93, 0.42], [0.32, 0.44, -0.64]]}, {"site": "O2", "mean": -0.72, "tensor": [[-0.32, 0.05, -0.07], [0.13, -0.95, 0.54], [-0.17, 0.57, -0.89]]}, {"site": "F1", "mean": -0.83, "tensor": [[-1.32, 0.18, -0.54], [0.19, -0.46, 0.11], [-0.49, 0.11, -0.72]]}, {"site": "F2", "mean": -0.83, "tensor": [[-1.61, -0.24, 0.04], [-0.27, -0.46, 0.04], [-0.09, 0.02, -0.42]]}, {"site": "F3", "mean": -1.13, "tensor": [[-0.53, 0.08, 0.01], [0.15, -1.42, -1.05], [0.05, -0.98, -1.46]]}, {"site": "F4", "mean": -1.13, "tensor": [[-0.72, 0.39, 0.38], [0.38, -1.4, -0.96], [0.37, -0.9, -1.27]]}, {"site": "F5", "mean": -0.86, "tensor": [[-0.57, -0.38, 0.23], [-0.38, -1.34, 0.44], [0.26, 0.44, -0.66]]}, {"site": "F6", "mean": -0.87, "tensor": [[-0.46, 0.12, -0.08], [0.15, -1.34, 0.57], [-0.13, 0.59, -0.82]]}, {"site": "F7", "mean": -0.82, "tensor": [[-1.37, 0.19, 0.42], [0.18, -0.46, -0.06], [0.41, -0.08, -0.63]]}, {"site": "F8", "mean": -0.8, "tensor": [[-0.8, -0.15, -0.52], [-0.09, -0.49, -0.16], [-0.45, -0.18, -1.12]]}]}, "structure": {"cell": {"a": 18.203, "b": 5.491, "c": 14.286, "beta": 113.59}, "sites": [["Re", "8f", 0.1102, 0.0867, 0.181], ["Re", "8f", 0.136, 0.4126, 0.8921], ["O", "8f", 0.1309, 0.1284, 0.6152], ["O", "8f", 0.1772, 0.375, 0.4782], ["F", "8f", 0.0015, 0.1453, 0.1084], ["F", "8f", 0.0373, 0.3544, 0.8973], ["F", "8f", 0.0794, 0.3862, 0.2739], ["F", "8f", 0.0794, 0.1123, 0.7715], ["F", "8f", 0.1306, 0.3662, 0.1231], ["F", "8f", 0.1724, 0.1302, 0.9676], ["F", "8f", 0.2096, 0.3591, 0.834], ["F", "8f", 0.2051, 0.1409, 0.2941]], "relaxed_in": "r²SCAN+rVV10", "starting_structure": "a measured one from the Crystallography Open Database"}, "ground_state": {"method": "r²SCAN+rVV10", "program": "dft", "energy_above_hull_meV_per_atom": 0, "magnetic_order": "antiferromagnetic", "kind_of_order_is_decided_in_this_method": false}, "notes_on_the_results": {"notes": ["The remaining notes are on the crystal's structure and ground state.", "Its volume ends 8% smaller than in the measured structure from which it began. The calculation leaves out thermal and zero-point expansion.", "The magnetic order is undecided, since the lowest states are too close to rank with confidence.", "The ground state's band edges weren't searched for again with spin–orbit coupling, so its gap with that may be too wide."]}, "run_times": {"this_property": ["HSE06 single point (48 atoms, 12 k-points, spin-polarised): 4.5 min on 16 vCPUs (Intel Xeon).", "HSE06 DFPT permittivity and Born charges with their ground state (48 atoms, 12 k-points, further k-points of its own for the field's response, spin-polarised): 41 min on 32 vCPUs (Intel Xeon).", "Together these used 23 vCPU-hours."]}}